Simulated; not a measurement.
{"formula": "CaYAgTe3", "space_group": "P2_1/m", "property": "band gap", "method": {"name": "HSE06, without phonons or spin–orbit coupling, but for the values that name the coupling", "program": "dft", "known_error": "In our tests on 80 compounds of Cu or Ag, HSE06 missed the measured gap by 0.35 eV on average, and was usually too narrow."}, "notes": ["HSE06's band edges were sought on its k-mesh, at points where the ground state's bands lie at or near their edges, and where its own levels pointed to a narrower gap. So a place that symmetry doesn't fix is usually taken from those bands, and is only rough.", "The change that spin–orbit coupling makes to the gap is from HSE06 made self-consistent with it.", "Coordinates of k are in the reciprocal axes of the conventional cell."], "values": {"band_gap_eV": 1.16, "gap_type": "indirect", "valence_top_at": "Γ", "conduction_bottom_at": "zone-boundary point k = (0, 0, 0.5)", "least_direct_gap_eV": 1.27, "least_direct_gap_at": "near k = (0.01, 0, 0.33)", "band_gap_with_spin_orbit_eV": 0.98, "least_direct_gap_with_spin_orbit_eV": 1.12}, "structure": {"cell": {"a": 8.441, "b": 4.288, "c": 10.131, "beta": 103.37}, "sites": [["Ag", "2e", 0.0823, 0.25, 0.0829], ["Ca", "2e", 0.2095, 0.25, 0.7746], ["Y", "2e", 0.6811, 0.25, 0.6708], ["Te", "2e", 0.0704, 0.25, 0.356], ["Te", "2e", 0.5839, 0.25, 0.3526], ["Te", "2e", 0.7216, 0.25, 0.9793]], "relaxed_in": "r²SCAN+rVV10", "starting_structure": "a calculated one from the Alexandria database"}, "ground_state": {"method": "r²SCAN+rVV10", "program": "dft", "energy_above_hull_meV_per_atom": 6, "band_gap_eV": 0.8, "band_gap_with_spin_orbit_eV": 0.66, "magnetic_order": "none"}, "run_times": {"this_property": ["HSE06 single point with band energies, 2 runs (12 atoms): 19 s (12 k-points, bands at 2 k-points) and 48 s (48 k-points, bands at 3 k-points) on 16 vCPUs (AMD EPYC).", "HSE06 single point (12 atoms, 48 k-points): 3.6 min on 16 vCPUs (AMD EPYC).", "HSE06+SOC single point with band energies (12 atoms, 12 k-points, bands at 2 k-points): 84 s on 32 vCPUs (AMD EPYC).", "Together these used 2.0 vCPU-hours."]}}